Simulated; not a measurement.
{"formula": "LuPo", "space_group": "Fm-3m", "property": "Bader charges", "method": {"name": "r²SCAN+rVV10, with Bader's analysis of the density", "program": "our DFT code", "known_error": "In our tests on over 100 crystals, our DFT code's and VASP's mean charges of an element differed by 0.01 e in the median, and by about 0.3 e at most, in perchlorates, where our DFT code's match a calculation with all the electrons."}, "notes": ["A Bader charge is not an oxidation state: in a salt it's usually smaller, and in an alloy it also counts how the atoms share the space.", "Our own script averages the atoms' charges, and gives any maximum of the density on a bond between two like atoms of a non-metal or metalloid to those atoms.", "Electrons between the atoms, as in an electride, count as an atom's unless the density has a maximum there.", "The values leave out spin–orbit coupling.", "The remaining notes are on the crystal's structure and ground state.", "A real form can lie above another if it is made at high pressure or temperature. DFT can also misrank two forms, as r²SCAN puts rutile above anatase, and hcp Co above bcc.", "Nearly all the compounds of Po from which the hull is built are copies of like elements' compounds, so a missing competing phase is likelier than usual."], "caution": "The crystal's structure or ground state is in some doubt; see the notes after the results.", "values": {"mean_charges_e": {"Lu": 1.51, "Po": -1.51}, "mean_basin_volumes_Å3": {"Lu": 17.6, "Po": 41.2}}, "structure": {"cell": {"a": 6.171}, "sites": [["Lu", "4a", 0, 0, 0], ["Po", "4b", 0.5, 0.5, 0.5]], "relaxed_in": "r²SCAN+rVV10", "starting_structure": "a measured one from the Crystallography Open Database"}, "ground_state": {"method": "r²SCAN+rVV10", "program": "our DFT code", "energy_above_hull_meV_per_atom": 173, "magnetic_order": "none"}, "notes_on_the_results": {"notes": ["The remaining notes are on the crystal's structure and ground state.", "Another structure of this formula, one built by analogy with a form of LuTe, in space group P-6m2, lies 114 meV per atom below the crystal."]}, "run_times": {"this_property": ["Our DFT code, r²SCAN+rVV10 single point with Bader charges (2 atoms, 15×15×15 k-mesh): 9 s on 4 vCPUs (AMD EPYC)."]}}